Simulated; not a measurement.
{"formula": "BaAgFeF7", "space_group": "Cc", "property": "orbital make-up of the electronic states", "method": {"name": "r²SCAN+U (U = 2.5 eV on Fe), with Löwdin's projections of the states", "program": "our DFT code", "known_error": "In our tests on eleven compounds of Cr to Ni, VASP's U, which acts on other orbitals than our DFT code's, gave the d states 1 to 9 points more of the valence edge, in one made the lowest empty state another band's, and moved the d states' centre up by up to 0.4 eV and the anion's p down by up to 0.6 in the five where those were compared, while another choice of orbitals often changes a share by 10 to 60% of itself."}, "notes": ["Our DFT code projects the states on free atoms' orbitals, made orthogonal by Löwdin's method, and our own script averages over energy, so counts and shares are approximate.", "A shell's centre is the mean energy of the middle 80% of its filled states, over all its element's atoms, and its marks are the means around their 10% and 90% points. Its count includes its share of the bonds, so a formally empty shell has one too.", "What a shell has below the lowest energy that is counted, as in the 2s bands of N, O and F, is left out, so its count can be short.", "Energies are from the valence-band top, and states are counted down to −12 eV, or −17 for Ba 5p. A shell may have gaps between its marks, so its centre is a mean and needn't be a level. Weight in a distant band can pull a mark far out, and the centre too.", "The U lowers the filled states of the shell that it acts on and raises the empty ones, so these figures depend on its size.", "The shares of the highest filled and the lowest empty state are means over any states that are degenerate with them. Those within 0.3 eV can differ, since a flatter band nearby can outweigh that state.", "The rest of the states lies in shells that aren't named, such as most elements' outer s, or in no orbital, as between the atoms. Most metals' empty p shells aren't projected on, so their neighbours' counts and shares take in part of that weight.", "The empty d shell of Ba is projected on for the shares, and not for the counts.", "The d shell of Ba is wide enough to take in part of the neighbours' states, so its weight in the filled states can be too high.", "These states are calculated without spin–orbit coupling, which would split Ba 5p.", "The remaining notes are on the crystal's structure and ground state.", "r²SCAN+U can choose the wrong magnetic order, or give one to a crystal that really has none."], "caution": "The crystal's structure or ground state is in some doubt; see the notes after the results.", "values": {"filled_shells": {"Ag 4d": {"electrons_per_atom": 9.3, "centre_eV": -2.12, "lower_mark_eV": -4.5, "upper_mark_eV": -0.3}, "Ba 5p": {"electrons_per_atom": 6.0, "centre_eV": -9.87, "lower_mark_eV": -10.0, "upper_mark_eV": -9.0}, "Fe 3d": {"electrons_per_atom": 5.5, "centre_eV": -5.97, "lower_mark_eV": -7.3, "upper_mark_eV": -2.1}, "F 2p": {"electrons_per_atom": 5.7, "centre_eV": -2.97, "lower_mark_eV": -5.0, "upper_mark_eV": -1.2}}, "shares_within_0.3_eV_of_the_valence_band_top_percent": {"Ag 4d": 50, "F 2p": 46, "Fe 3d": 1, "Ba 5d": 1, "the rest": 3}, "shares_within_0.3_eV_of_the_conduction_band_bottom_percent": {"Ag 4d": 58, "F 2p": 38, "Ba 5d": 1, "the rest": 3}, "shares_of_the_highest_filled_state_percent": {"F 2p": 50, "Ag 4d": 46, "Fe 3d": 1, "the rest": 2}, "shares_of_the_lowest_empty_state_percent": {"Ag 4d": 58, "F 2p": 37, "Ba 5d": 1, "the rest": 3}}, "structure": {"cell": {"a": 10.992, "b": 10.439, "c": 5.731, "beta": 118.89}, "sites": [["Ag", "4a", 0, 0.088, 0], ["Ba", "4a", 0.1843, 0.3223, 0.6412], ["Fe", "4a", 0.3755, 0.1122, 0.2652], ["F", "4a", 0.0559, 0.4578, 0.9044], ["F", "4a", 0.0804, 0.0882, 0.4799], ["F", "4a", 0.188, 0.188, 0.0879], ["F", "4a", 0.316, 0.0087, 0.9438], ["F", "4a", 0.3187, 0.4859, 0.4728], ["F", "4a", 0.4248, 0.2284, 0.5658], ["F", "4a", 0.4237, 0.2432, 0.0918]], "relaxed_in": "r²SCAN+U (U = 2.5 eV on Fe)", "starting_structure": "a calculated one from the Open Quantum Materials Database"}, "ground_state": {"method": "r²SCAN+U", "program": "our DFT code", "energy_above_hull_meV_per_atom": 24, "magnetic_order": "antiferromagnetic"}, "notes_on_the_results": {"notes": ["The highest energy at which Ba 5p holds most of the states is −9.69 eV, and the next band begins 2.25 eV above that.", "The remaining notes are on the crystal's structure and ground state.", "The crystal's relaxation moved far from the starting structure.", "The crystal has moments on Ag, which has no U, and in our tests on such compounds the gap in r²SCAN+U was typically a third of HSE06's."]}, "run_times": {"this_property": ["Our DFT code, r²SCAN+U single point with density of states, 2 runs (40 atoms, 45 k-points, 360-point k-mesh for the density of states, spin-polarised): 11 min each on 16 vCPUs (AMD EPYC).", "Of these, the runs added for the analysis of the shells (methods run: r²SCAN+U) used 2.8 vCPU-hours.", "Of these, the runs added for the analysis of the band edges (methods run: r²SCAN+U) used 2.8 vCPU-hours.", "A calculation may also rest on runs that weren't added for it."]}}